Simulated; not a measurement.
{"formula": "PdSnS", "space_group": "Pca2_1", "property": "band gap", "method": {"name": "HSE06, without phonons or spin–orbit coupling, but for the values that name the coupling", "program": "dft", "known_error": "In our tests on nine compounds of Pd, Pt or Ir without moments, none an oxide, fluoride or chloride, HSE06 missed the measured gap by 0.3 eV on average, either way."}, "notes": ["HSE06's band edges were sought on its k-mesh, at points where the ground state's bands lie at or near their edges, and where its own levels pointed to a narrower gap. So a place that symmetry doesn't fix is usually taken from those bands, and is only rough.", "The change that spin–orbit coupling makes to the gap is from HSE06 made self-consistent with it.", "Coordinates of k are in the reciprocal axes of the conventional cell."], "structure": {"cell": {"a": 6.181, "b": 6.186, "c": 6.15}, "sites": [["Pd", "4a", 0.0062, 0.2346, 0], ["Sn", "4a", 0.1128, 0.6354, 0.1096], ["S", "4a", 0.1228, 0.1299, 0.3764]], "relaxed_in": "r²SCAN", "starting_structure": "a calculated one from the Open Quantum Materials Database"}, "values": {"band_gap_eV": 0.36, "gap_type": "indirect", "valence_top_at": "near k = (0.33, 0.33, 0)", "conduction_bottom_at": "near k = (0.38, 0.5, 0.36)", "least_direct_gap_eV": 0.63, "least_direct_gap_at": "near k = (0, 0.17, 0)", "band_gap_with_spin_orbit_eV": 0.33, "least_direct_gap_with_spin_orbit_eV": 0.6}, "ground_state": {"method": "r²SCAN", "program": "dft", "energy_above_hull_meV_per_atom": 0, "band_gap_eV": 0.18, "band_gap_with_spin_orbit_eV": 0.16, "magnetic_order": "none"}, "run_times": {"this_property": ["HSE06 single point with band energies, 5 runs (12 atoms): from 20 s (3×3×3 k-mesh, bands at 2 k-points) to 39 s (54 k-points, bands at 7 k-points) on 16 vCPUs (AMD EPYC), summing to 2.6 min.", "HSE06 single point (12 atoms, 54 k-points): 21 s on 16 vCPUs (AMD EPYC).", "HSE06+SOC single point with band energies (12 atoms, 3×3×3 k-mesh, bands at 2 k-points): 87 s on 32 vCPUs (AMD EPYC).", "Together these used 94 vCPU-minutes."]}}